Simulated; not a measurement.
{"formula": "Rb2NpI6", "space_group": "R-3", "property": "Bader charges", "method": {"name": "r²SCAN+rVV10, with Bader's analysis of the density", "program": "our DFT code", "known_error": "In our tests on over 100 crystals, our DFT code's and VASP's mean charges of an element differed by 0.01 e in the median, and by about 0.3 e at most, in perchlorates, where our DFT code's match a calculation with all the electrons."}, "notes": ["A Bader charge is not an oxidation state: in a salt it's usually smaller, and in an alloy it also counts how the atoms share the space.", "Our own script averages the atoms' charges, and gives any maximum of the density on a bond between two like atoms of a non-metal or metalloid to those atoms.", "The values leave out spin–orbit coupling.", "The remaining notes are on the crystal's structure and ground state.", "A partly filled 5f shell has several states in r²SCAN, and a calculation can end in one that is up to 0.1 eV per atom above the lowest, with another gap and another ranking of the magnetic orders.", "The ground state's moments on neptunium are the spins alone, without the orbital moments that spin–orbit coupling brings. The real moments on neptunium, and their order, may be quite different, or they may vanish.", "r²SCAN puts the filled 5f levels of neptunium too high and the empty ones too low, so the real gap may be much wider than r²SCAN's, as it was by 1.5 to 2 eV in our tests of three dioxides.", "With spin–orbit coupling a gap in r²SCAN+rVV10 is usually too narrow, so it needn't be nearer the real one than the gap without.", "r²SCAN+rVV10 can choose the wrong magnetic order, or give one to a crystal that really has none."], "caution": "The crystal's structure or ground state is in some doubt; see the notes after the results.", "values": {"mean_charges_e": {"Rb": 0.86, "Np": 1.9, "I": -0.6}, "mean_basin_volumes_Å3": {"Rb": 32.0, "Np": 20.9, "I": 52.4}}, "structure": {"cell": {"a": 8.354, "c": 19.817}, "sites": [["Rb", "6c", 0, 0, 0.2553], ["Np", "3a", 0, 0, 0], ["I", "18f", 0.1087, 0.3336, 0.0855]], "relaxed_in": "r²SCAN+rVV10", "starting_structure": "a calculated one, made by putting other elements into a structure from the Materials Project or the Crystallography Open Database and relaxing it with the learned potential PET-OMat"}, "ground_state": {"method": "r²SCAN+rVV10", "program": "our DFT code", "energy_above_hull_meV_per_atom": 9, "magnetic_order": "antiferromagnetic"}, "notes_on_the_results": {"notes": ["The remaining notes are on the crystal's structure and ground state.", "The crystal's relaxation moved far from the starting structure.", "The crystal's strongest bonds, judged by their lengths, formed layers before its relaxation, and now form a three-dimensional network.", "The crystal lies 9 meV per atom above another structure of this formula, one from Alexandria in space group P2_1/c.", "The ground state's band edges weren't searched for again with spin–orbit coupling, so its gap with that may be too wide."]}, "run_times": {"this_property": ["Our DFT code, r²SCAN+rVV10 single point with Bader charges (18 atoms, 64 k-points, spin-polarised): 10 min on 16 vCPUs (Intel Xeon)."]}}